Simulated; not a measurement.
{"formula": "NiRh2Cu", "space_group": "I-4m2", "property": "orbital make-up of the electronic states", "method": {"name": "r²SCAN, with Löwdin's projections of the states", "program": "our DFT code", "known_error": "In our tests on 61 crystals, our DFT code and VASP agreed within 0.05 eV on a centre and 1 point on a share nine times in ten, but another choice of orbitals often changes a share by 10 to 60% of itself, and typically moves a centre by 0.1 eV, or by 0.3 for an early metal's d and 0.7 for a metal's p."}, "notes": ["Our DFT code projects the states on free atoms' orbitals, made orthogonal by Löwdin's method, and our own script averages over energy, so counts and shares are approximate.", "A shell's centre is the mean energy of the middle 80% of its filled states, over all its element's atoms, and its marks are the means around their 10% and 90% points. Its count includes its share of the bonds, so a formally empty shell has one too.", "Energies are from the Fermi level, and states are counted down to −12 eV. A shell may have gaps between its marks, so its centre is a mean and needn't be a level. Weight in a distant band can pull a mark far out, and the centre too.", "Densities of states are of both spins, and are converged to about 5%, except beside narrow peaks and in dips. Those at the Fermi level are averaged over about 0.1 eV, so beside a steep edge they take in its tail.", "The rest of the states lies in shells that aren't named, such as most elements' outer s, or in no orbital, as between the atoms. Most metals' empty p shells aren't projected on, so their neighbours' counts and shares take in part of that weight."], "caution": "The crystal's structure or ground state is in some doubt; see the notes after the results.", "structure": {"cell": {"a": 3.654, "c": 7.453}, "sites": [["Ni", "2a", 0, 0, 0], ["Rh", "2b", 0, 0, 0.5], ["Rh", "2c", 0, 0.5, 0.25], ["Cu", "2d", 0, 0.5, 0.75]], "relaxed_in": "r²SCAN", "starting_structure": "a calculated one from the Alexandria database"}, "values": {"filled_shells": {"Ni 3d": {"electrons_per_atom": 8.8, "centre_eV": -1.82, "lower_mark_eV": -4.0, "upper_mark_eV": -0.6}, "Rh 4d": {"electrons_per_atom": 8.3, "centre_eV": -3.01, "lower_mark_eV": -5.2, "upper_mark_eV": -0.6}, "Cu 3d": {"electrons_per_atom": 9.7, "centre_eV": -2.77, "lower_mark_eV": -4.5, "upper_mark_eV": -1.1}}, "states_at_the_fermi_level_per_eV_per_atom": 1.18, "mean_states_per_eV_per_atom_in_ranges_from_the_fermi_level": {"−1.5 to 0 eV": 1.63, "−0.3 to 0 eV": 1.27, "0 to 0.3 eV": 1.08, "0 to 1.5 eV": 0.69}, "shares_at_the_fermi_level_percent": {"Rh 4d": 62, "Ni 3d": 23, "Cu 3d": 10, "the rest": 4}, "states_at_the_fermi_level_per_eV_per_atom_of_its_element": {"Ni 3d": 1.08, "Rh 4d": 1.47, "Cu 3d": 0.5}}, "ground_state": {"method": "r²SCAN", "program": "our DFT code", "energy_above_hull_meV_per_atom": 52, "magnetic_order": "antiferromagnetic", "kind_of_order_is_decided_in_this_method": false}, "notes_on_the_results": {"notes": ["Within 1.5 eV of the Fermi level the density of states, per eV and atom and averaged over about 0.1 eV, is highest (2.31) at −0.90 eV. Within 1.5 eV of the Fermi level it is lowest (0.29) at the upper end of that range.", "The remaining notes are on the crystal's structure and ground state.", "The magnetic order is undecided, since the lowest states are too close to rank with confidence. Only some starts reach its moments, and DFT often gives such a metal moments that the real one lacks, so this one's may not be real."]}, "run_times": {"this_property": ["Our DFT code, r²SCAN single point with density of states (8 atoms, 11×11×11 k-mesh, 20×20×20 k-mesh for the density of states, spin-polarised): 4.8 min on 16 vCPUs (AMD EPYC)."]}}